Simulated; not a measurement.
{"material": "AgIn2", "structure_type": "space group I4/mcm", "space_group": "I4/mcm (140)", "method": "Plane-wave PAW DFT, on a perfect, fully ordered crystal. r²SCAN, PBEsol and RPBE each relaxed it at 0 K within its space group, and searched its primitive cell for a lower electronic or magnetic state. Each keeps its own lattice. The main method is r²SCAN, whose lattice and moments any further method takes, with no such search. Spin–orbit coupling is left out unless it's named. The linearised Boltzmann equation was solved with harmonic phonons and their couplings from density-functional perturbation theory. It leaves out thermal expansion, anharmonicity, defects, and scattering by other electrons or by spins. A mean resistivity is that of the mean conductivity. A mean free path is the Fermi surface's ρλ over the resistivity, unless it's weighted by the current.", "lab_check": "This method missed its lab check. At room temperature the main method differed from the measured phonon-limited resistivities of 10 compounds by a factor of 1.6 on average (7 too low). Studies of one compound can differ by 70%. It differed from 16 less certain values, most of which include defects' resistance, by a factor of 1.9 on average (15 too low).", "conventional_cell_by_method": {"r²SCAN": {"a_A": 6.9029, "c_A": 5.6418}, "PBEsol": {"a_A": 6.8361, "c_A": 5.5828}, "RPBE": {"a_A": 7.107, "c_A": 5.8153}}, "primitive_cell_in_r²SCAN": {"vectors_A": [[-3.4514, 3.4514, 2.8209], [3.4514, -3.4514, 2.8209], [3.4514, 3.4514, -2.8209]], "fractional_sites": [["Ag", 0.25, 0.25, 0.0], ["Ag", 0.75, 0.75, 0.0], ["In", 0.6549, 0.1549, 0.8098], ["In", 0.3451, 0.8451, 0.1902], ["In", 0.1549, 0.3451, 0.5], ["In", 0.8451, 0.6549, 0.5]]}, "by_method": {"r²SCAN": {"resistivity_uohm_cm": {"295 K": {"along a": 12.5, "along c": 13.8, "mean": 12.9}, "373 K": {"along a": 15.8, "along c": 17.4, "mean": 16.3}, "673 K": {"along a": 28.6, "along c": 31.3, "mean": 29.4}}, "at_295_K": {"mean_free_path_nm": {"along a": 7.63, "along c": 7.04}, "current_weighted_mean_free_path_nm": {"along a": 8.3, "along c": 7.98}}, "on_the_0_K_Fermi_surface": {"electron_phonon_coupling": 0.802, "transport_coupling": {"along a": 0.734, "along c": 0.771}, "log_mean_phonon_meV": 6.91, "squared_plasma_energy_eV2": {"along a": 68.4, "along c": 64.5}}}, "PBEsol": {"resistivity_uohm_cm": {"295 K": {"along a": 9.31, "along c": 10.3, "mean": 9.63}, "373 K": {"along a": 11.8, "along c": 13.1, "mean": 12.2}, "673 K": {"along a": 21.4, "along c": 23.6, "mean": 22.1}}, "at_295_K": {"mean_free_path_nm": {"along a": 9.94, "along c": 9.21}, "current_weighted_mean_free_path_nm": {"along a": 10.8, "along c": 10.4}}, "on_the_0_K_Fermi_surface": {"electron_phonon_coupling": 0.602, "transport_coupling": {"along a": 0.546, "along c": 0.567}, "log_mean_phonon_meV": 7.96, "squared_plasma_energy_eV2": {"along a": 68.3, "along c": 63.4}}}, "RPBE": {"resistivity_uohm_cm": {"295 K": {"along a": 15.1, "along c": 18.2, "mean": 16.0}, "373 K": {"along a": 19.2, "along c": 23.0, "mean": 20.3}, "673 K": {"along a": 34.6, "along c": 41.4, "mean": 36.6}}, "at_295_K": {"mean_free_path_nm": {"along a": 6.57, "along c": 6.14}, "current_weighted_mean_free_path_nm": {"along a": 7.15, "along c": 6.95}}, "on_the_0_K_Fermi_surface": {"electron_phonon_coupling": 0.837, "transport_coupling": {"along a": 0.754, "along c": 0.779}, "log_mean_phonon_meV": 6.39, "squared_plasma_energy_eV2": {"along a": 57.4, "along c": 48.8}}}, "r²SCAN with spin–orbit coupling": {"resistivity_uohm_cm": {"295 K": {"along a": 13.2, "along c": 14.5, "mean": 13.6}, "373 K": {"along a": 16.7, "along c": 18.3, "mean": 17.2}, "673 K": {"along a": 29.9, "along c": 32.6, "mean": 30.8}}, "at_295_K": {"mean_free_path_nm": {"along a": 7.31, "along c": 6.77}, "current_weighted_mean_free_path_nm": {"along a": 8.0, "along c": 7.69}}, "on_the_0_K_Fermi_surface": {"electron_phonon_coupling": 0.822, "transport_coupling": {"along a": 0.755, "along c": 0.792}, "log_mean_phonon_meV": 6.88, "squared_plasma_energy_eV2": {"along a": 66.7, "along c": 63.2}}}}, "mean_resistivity_at_295_K": {"range_across_methods_as_percent_of_their_mean": 49.0, "over_copper's_in_the_same_functional": {"r²SCAN": 7.77, "PBEsol": 5.94, "RPBE": 8.59, "r²SCAN with spin–orbit coupling": 8.19}}, "convergence_in_r²SCAN_at_295_K": {"meshes": {"electrons": [12, 12, 12], "phonons": [3, 3, 3], "scattering": [12, 12, 12]}, "compared_with": "only a scattering mesh of half the divisions", "largest_change_of_the_resistivity_along_an_axis_percent": 1.4}, "run_times": ["r²SCAN relaxation of the crystal, with a search for lower electronic states, in the DFT code (6 atoms): 372 s on 32 vCPUs (AMD EPYC 9755).", "PBEsol relaxation of the crystal, with a search for lower electronic states, in the DFT code (6 atoms): 98 s on 32 vCPUs (AMD EPYC).", "RPBE relaxation of the crystal, with a search for lower electronic states, in the DFT code (6 atoms): 227 s on 32 vCPUs (AMD EPYC).", "r²SCAN phonons and phonon-limited resistivity, in the DFT code, 2 runs (6 atoms): 794 to 1,306 s each on 32 vCPUs (AMD EPYC, AMD EPYC 9755).", "PBEsol phonons and phonon-limited resistivity, in the DFT code, 2 runs (6 atoms): 842 to 1,097 s each on 32 vCPUs (AMD EPYC, Intel Xeon).", "RPBE phonons and phonon-limited resistivity, in the DFT code, 2 runs (6 atoms): 855 to 905 s each on 32 vCPUs (AMD EPYC, Intel Xeon).", "r²SCAN with spin–orbit coupling phonons and phonon-limited resistivity, in the DFT code, 2 runs (6 atoms): 11,161 to 11,658 s each on 32 vCPUs (Intel Xeon)."]}